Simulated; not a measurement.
{"material": "amorphous Al₀.₆La₀.₄O₀.₉₁N₀.₃₉ on GaN", "family": "amorphous insulators on GaN and silicon carbide", "design": {"channel": "GaN", "host": "Al", "guest": "La", "share": 0.4, "nitrogen": 0.3}, "what": "one periodic stack of amorphous Al₀.₆La₀.₄O₀.₉₁N₀.₃₉ and GaN(0001), with two interfaces", "formula": "Al30Ga120La20H18N142O51", "method": "Quenched from the melt with the learned potential PET-MAD, and partly relaxed in r²SCAN with the channel's inner planes held. The barriers use this stack's line-up, HSE06 edges for the channel, and dielectric-dependent PBE0 edges for the vibrating glass. The channel is two mirrored halves, whose backs are capped with hydrogen and face each other across a gap.", "check_against_measurements": {"summary": "Barriers for holes were compared with 18 photoemission values from three groups, mostly of simple oxides on GaN. A change of insulator within one group's values was 0.63 eV off, against 1.03 eV for predicting no change, but among the metal oxides alone it was hardly better than predicting no change. Barriers for electrons failed the same check (1.6 eV off, no better than no change), and oxynitrides, the interface's own dipole and the other properties are unchecked.", "properties": {"barrier for holes": {"bar": "missed, with an error in a change of 0.63 eV, where 0.5 was allowed and predicting no change gives 1.03", "least_change_taken_as_resolved": "0.65 eV"}}, "failed": {"barrier for electrons": "an error in a change of 1.63 eV, against a bar of 0.50 and 1.60 for predicting no change"}}, "known_limit": "Against 12 measured cases on GaN and SiC, ten of this method's conduction edges were within about 0.8 eV, as often high as low. MgO's was about 3 eV too low, and that of an oxide of Al and Ti 1.5 eV too high. So a change in the barrier for electrons between insulators was no better than predicting none.", "caveats": ["By our own rule, a cell is partly crystallised if its cations' strongest Bragg peak is over half a perfect crystal's. Glassy ones have 0.15 to 0.4 of it, and some lie between.", "The hybrid's gaps of these glasses can miss those of real films by about 2 eV either way. Silica's is 9.9 eV against a measured 8.9 (Afanas'ev and Stesmans, 2000), and MgO's barriers on GaN are 2.3 eV for holes and 0.1 for electrons, against a measured 1.2 and 2.8 (Supardan and colleagues, 2019)."], "against_photoemission": "This very pair wasn't compared. In the check's Al₂O₃ on GaN, the insulator's conduction edge over the channel's valence edge is 0.13 eV above the median of 3 series of measurements (whose values span 0.8 eV), and the barrier for holes is within 0.1 eV of the median of 2 series of measurements (whose values span 0.8 eV). In the check's Al₀.₆₄Ti₀.₃₆O₁.₆₈ on GaN, the insulator's conduction edge over the channel's valence edge is 1.55 eV above one group's measured value, and the barrier for holes is 0.66 eV above one group's measured value. Nitrogen moves the valence edge, and this design may miss by another amount.", "quench_ps": 14.1, "partly_crystallised": false, "strongest_bragg_peak_of_the_cations": 0.274, "barriers_ev": {"electrons": 1.31, "holes": -0.09}, "r2scan_gap_at_one_k_point_ev": 1.557, "largest_force_left_ev_angstrom": 0.082, "structure_from_learned_potential": {"lattice_angstrom": [[9.567, 5.524, 0.0], [-9.567, 5.524, 0.0], [0.0, 0.0, 46.725]], "sites_fractional": [["Ga", 0.0023, 0.5088, 0.5998], ["Ga", 0.1675, 0.8373, 0.6039], ["Ga", 0.9989, 0.0004, 0.5992], ["Ga", 0.1733, 0.3338, 0.5978], ["Ga", 0.3332, 0.6687, 0.5995], ["Ga", 0.3362, 0.1661, 0.5983], ["Ga", 0.4995, 0.5019, 0.6009], ["Ga", 0.6639, 0.8318, 0.5981], ["Ga", 0.502, 0.0032, 0.6016], ["Ga", 0.6708, 0.3396, 0.5987], ["Ga", 0.8341, 0.6715, 0.6023], ["Ga", 0.8285, 0.1672, 0.5985], ["N", 0.17, 0.6738, 0.5867], ["N", 0.3335, 0.9986, 0.5869], ["N", 0.1675, 0.1644, 0.5858], ["N", 0.3346, 0.5041, 0.5858], ["N", 0.5001, 0.8354, 0.5866], ["N", 0.5008, 0.3355, 0.5862], ["N", 0.667, 0.6679, 0.5866], ["N", 0.8306, 0.0006, 0.5861], ["N", 0.6648, 0.1686, 0.586], ["N", 0.8364, 0.5075, 0.5856], ["N", 0.0021, 0.8347, 0.5876], ["N", 0.0016, 0.3352, 0.5881], ["Ga", 0.1673, 0.6685, 0.545], ["Ga", 0.3328, 0.9986, 0.5452], ["Ga", 0.1667, 0.1658, 0.5441], ["Ga", 0.3344, 0.5013, 0.5443], ["Ga", 0.4997, 0.8339, 0.5447], ["Ga", 0.5003, 0.3339, 0.5446], ["Ga", 0.6673, 0.6663, 0.5448], ["Ga", 0.833, 0.9999, 0.5442], ["Ga", 0.6657, 0.1665, 0.5445], ["Ga", 0.834, 0.5016, 0.5446], ["Ga", 0.0007, 0.8324, 0.5456], ["Ga", 0.0002, 0.3342, 0.545], ["N", 0.0, 0.5, 0.5312], ["N", 0.1667, 0.8333, 0.5312], ["N", 0.0, 0.0, 0.5312], ["N", 0.1667, 0.3333, 0.5312], ["N", 0.3333, 0.6667, 0.5312], ["N", 0.3333, 0.1667, 0.5312], ["N", 0.5, 0.5, 0.5312], ["N", 0.6667, 0.8333, 0.5312], ["N", 0.5, 0.0, 0.5312], ["N", 0.6667, 0.3333, 0.5312], ["N", 0.8333, 0.6667, 0.5312], ["N", 0.8333, 0.1667, 0.5312], ["Ga", 0.0, 0.5, 0.4893], ["Ga", 0.1667, 0.8333, 0.4893], ["Ga", 0.0, 0.0, 0.4893], ["Ga", 0.1667, 0.3333, 0.4893], ["Ga", 0.3333, 0.6667, 0.4893], ["Ga", 0.3333, 0.1667, 0.4893], ["Ga", 0.5, 0.5, 0.4893], ["Ga", 0.6667, 0.8333, 0.4893], ["Ga", 0.5, 0.0, 0.4893], ["Ga", 0.6667, 0.3333, 0.4893], ["Ga", 0.8333, 0.6667, 0.4893], ["Ga", 0.8333, 0.1667, 0.4893], ["N", 0.1667, 0.6667, 0.4756], ["N", 0.3333, 1.0, 0.4756], ["N", 0.1667, 0.1667, 0.4756], ["N", 0.3333, 0.5, 0.4756], ["N", 0.5, 0.8333, 0.4756], ["N", 0.5, 0.3333, 0.4756], ["N", 0.6667, 0.6667, 0.4756], ["N", 0.8333, 1.0, 0.4756], ["N", 0.6667, 0.1667, 0.4756], ["N", 0.8333, 0.5, 0.4756], ["N", 0.0, 0.8333, 0.4756], ["N", 1.0, 0.3333, 0.4756], ["Ga", 0.1667, 0.6667, 0.4337], ["Ga", 0.3333, 1.0, 0.4337], ["Ga", 0.1667, 0.1667, 0.4337], ["Ga", 0.3333, 0.5, 0.4337], ["Ga", 0.5, 0.8333, 0.4337], ["Ga", 0.5, 0.3333, 0.4337], ["Ga", 0.6667, 0.6667, 0.4337], ["Ga", 0.8333, 1.0, 0.4337], ["Ga", 0.6667, 0.1667, 0.4337], ["Ga", 0.8333, 0.5, 0.4337], ["Ga", 0.0, 0.8333, 0.4337], ["Ga", 1.0, 0.3333, 0.4337], ["N", 0.0, 0.5, 0.42], ["N", 0.1667, 0.8333, 0.42], ["N", 0.0, 0.0, 0.42], ["N", 0.1667, 0.3333, 0.42], ["N", 0.3333, 0.6667, 0.42], ["N", 0.3333, 0.1667, 0.42], ["N", 0.5, 0.5, 0.42], ["N", 0.6667, 0.8333, 0.42], ["N", 0.5, 0.0, 0.42], ["N", 0.6667, 0.3333, 0.42], ["N", 0.8333, 0.6667, 0.42], ["N", 0.8333, 0.1667, 0.42], ["Ga", 0.0, 0.5, 0.3781], ["Ga", 0.1667, 0.8333, 0.3781], ["Ga", 0.0, 0.0, 0.3781], ["Ga", 0.1667, 0.3333, 0.3781], ["Ga", 0.3333, 0.6667, 0.3781], ["Ga", 0.3333, 0.1667, 0.3781], ["Ga", 0.5, 0.5, 0.3781], ["Ga", 0.6667, 0.8333, 0.3781], ["Ga", 0.5, 0.0, 0.3781], ["Ga", 0.6667, 0.3333, 0.3781], ["Ga", 0.8333, 0.6667, 0.3781], ["Ga", 0.8333, 0.1667, 0.3781], ["N", 0.1667, 0.6667, 0.3644], ["N", 0.3333, 1.0, 0.3644], ["N", 0.1667, 0.1667, 0.3644], ["N", 0.3333, 0.5, 0.3644], ["N", 0.5, 0.8333, 0.3644], ["N", 0.5, 0.3333, 0.3644], ["N", 0.6667, 0.6667, 0.3644], ["N", 0.8333, 1.0, 0.3644], ["N", 0.6667, 0.1667, 0.3644], ["N", 0.8333, 0.5, 0.3644], ["N", 0.0, 0.8333, 0.3644], ["N", 1.0, 0.3333, 0.3644], ["H", 0.3333, 1.0, 0.3426], ["H", 0.1667, 0.1667, 0.3426], ["H", 0.3333, 0.5, 0.3426], ["H", 0.5, 0.8333, 0.3426], ["H", 0.6667, 0.6667, 0.3426], ["H", 0.6667, 0.1667, 0.3426], ["H", 0.8333, 0.5, 0.3426], ["H", 0.0, 0.8333, 0.3426], ["H", 1.0, 0.3333, 0.3426], ["Ga", 0.9966, 0.5036, 0.9992], ["Ga", 0.1749, 0.8337, 0.999], ["Ga", 0.0004, 0.9918, 0.0046], ["Ga", 0.175, 0.3363, 0.9966], ["Ga", 0.3355, 0.6651, 0.9984], ["Ga", 0.3356, 0.1647, 0.0019], ["Ga", 0.5129, 0.5013, 0.9986], ["Ga", 0.6668, 0.8312, 0.0021], ["Ga", 0.5061, 0.0012, 0.9996], ["Ga", 0.6726, 0.3327, 0.0022], ["Ga", 0.8407, 0.6828, 0.9976], ["Ga", 0.8407, 0.1672, 0.0015], ["N", 0.1689, 0.665, 0.0132], ["N", 0.34, 0.0019, 0.0139], ["N", 0.1672, 0.1658, 0.012], ["N", 0.3403, 0.4985, 0.0121], ["N", 0.4996, 0.8333, 0.0144], ["N", 0.5019, 0.3293, 0.014], ["N", 0.671, 0.668, 0.0145], ["N", 0.8378, 0.9984, 0.0145], ["N", 0.6724, 0.1661, 0.0146], ["N", 0.8318, 0.5067, 0.0133], ["N", 0.0108, 0.8341, 0.0154], ["N", 0.0088, 0.3383, 0.0119], ["Ga", 0.1673, 0.6665, 0.055], ["Ga", 0.334, 0.9995, 0.0557], ["Ga", 0.1674, 0.168, 0.0558], ["Ga", 0.3346, 0.5003, 0.0544], ["Ga", 0.499, 0.833, 0.0557], ["Ga", 0.5006, 0.3337, 0.0559], ["Ga", 0.6673, 0.6662, 0.0556], ["Ga", 0.833, 0.9996, 0.0566], ["Ga", 0.6666, 0.166, 0.0561], ["Ga", 0.8336, 0.5019, 0.0553], ["Ga", 0.001, 0.8317, 0.0565], ["Ga", 0.0022, 0.3353, 0.0548], ["N", 0.0, 0.5, 0.0693], ["N", 0.1667, 0.8333, 0.0693], ["N", 0.0, 0.0, 0.0693], ["N", 0.1667, 0.3333, 0.0693], ["N", 0.3333, 0.6667, 0.0693], ["N", 0.3333, 0.1667, 0.0693], ["N", 0.5, 0.5, 0.0693], ["N", 0.6667, 0.8333, 0.0693], ["N", 0.5, 0.0, 0.0693], ["N", 0.6667, 0.3333, 0.0693], ["N", 0.8333, 0.6667, 0.0693], ["N", 0.8333, 0.1667, 0.0693], ["Ga", 0.0, 0.5, 0.1112], ["Ga", 0.1667, 0.8333, 0.1112], ["Ga", 0.0, 0.0, 0.1112], ["Ga", 0.1667, 0.3333, 0.1112], ["Ga", 0.3333, 0.6667, 0.1112], ["Ga", 0.3333, 0.1667, 0.1112], ["Ga", 0.5, 0.5, 0.1112], ["Ga", 0.6667, 0.8333, 0.1112], ["Ga", 0.5, 0.0, 0.1112], ["Ga", 0.6667, 0.3333, 0.1112], ["Ga", 0.8333, 0.6667, 0.1112], ["Ga", 0.8333, 0.1667, 0.1112], ["N", 0.1667, 0.6667, 0.1249], ["N", 0.3333, 1.0, 0.1249], ["N", 0.1667, 0.1667, 0.1249], ["N", 0.3333, 0.5, 0.1249], ["N", 0.5, 0.8333, 0.1249], ["N", 0.5, 0.3333, 0.1249], ["N", 0.6667, 0.6667, 0.1249], ["N", 0.8333, 1.0, 0.1249], ["N", 0.6667, 0.1667, 0.1249], ["N", 0.8333, 0.5, 0.1249], ["N", 0.0, 0.8333, 0.1249], ["N", 1.0, 0.3333, 0.1249], ["Ga", 0.1667, 0.6667, 0.1668], ["Ga", 0.3333, 1.0, 0.1668], ["Ga", 0.1667, 0.1667, 0.1668], ["Ga", 0.3333, 0.5, 0.1668], ["Ga", 0.5, 0.8333, 0.1668], ["Ga", 0.5, 0.3333, 0.1668], ["Ga", 0.6667, 0.6667, 0.1668], ["Ga", 0.8333, 1.0, 0.1668], ["Ga", 0.6667, 0.1667, 0.1668], ["Ga", 0.8333, 0.5, 0.1668], ["Ga", 0.0, 0.8333, 0.1668], ["Ga", 1.0, 0.3333, 0.1668], ["N", 0.0, 0.5, 0.1805], ["N", 0.1667, 0.8333, 0.1805], ["N", 0.0, 0.0, 0.1805], ["N", 0.1667, 0.3333, 0.1805], ["N", 0.3333, 0.6667, 0.1805], ["N", 0.3333, 0.1667, 0.1805], ["N", 0.5, 0.5, 0.1805], ["N", 0.6667, 0.8333, 0.1805], ["N", 0.5, 0.0, 0.1805], ["N", 0.6667, 0.3333, 0.1805], ["N", 0.8333, 0.6667, 0.1805], ["N", 0.8333, 0.1667, 0.1805], ["Ga", 0.0, 0.5, 0.2223], ["Ga", 0.1667, 0.8333, 0.2223], ["Ga", 0.0, 0.0, 0.2223], ["Ga", 0.1667, 0.3333, 0.2223], ["Ga", 0.3333, 0.6667, 0.2223], ["Ga", 0.3333, 0.1667, 0.2223], ["Ga", 0.5, 0.5, 0.2223], ["Ga", 0.6667, 0.8333, 0.2223], ["Ga", 0.5, 0.0, 0.2223], ["Ga", 0.6667, 0.3333, 0.2223], ["Ga", 0.8333, 0.6667, 0.2223], ["Ga", 0.8333, 0.1667, 0.2223], ["N", 0.1667, 0.6667, 0.236], ["N", 0.3333, 1.0, 0.236], ["N", 0.1667, 0.1667, 0.236], ["N", 0.3333, 0.5, 0.236], ["N", 0.5, 0.8333, 0.236], ["N", 0.5, 0.3333, 0.236], ["N", 0.6667, 0.6667, 0.236], ["N", 0.8333, 1.0, 0.236], ["N", 0.6667, 0.1667, 0.236], ["N", 0.8333, 0.5, 0.236], ["N", 0.0, 0.8333, 0.236], ["N", 1.0, 0.3333, 0.236], ["H", 0.3333, 1.0, 0.2579], ["H", 0.1667, 0.1667, 0.2579], ["H", 0.3333, 0.5, 0.2579], ["H", 0.5, 0.8333, 0.2579], ["H", 0.6667, 0.6667, 0.2579], ["H", 0.6667, 0.1667, 0.2579], ["H", 0.8333, 0.5, 0.2579], ["H", 0.0, 0.8333, 0.2579], ["H", 1.0, 0.3333, 0.2579], ["N", 0.0353, 0.6473, 0.8511], ["La", 0.6611, 0.1895, 0.7578], ["Al", 0.8302, 0.0696, 0.8303], ["Al", 0.3569, 0.358, 0.869], ["O", 0.9649, 0.52, 0.9611], ["O", 0.4085, 0.0742, 0.6907], ["O", 0.4167, 0.0991, 0.7535], ["O", 0.0199, 0.3329, 0.8803], ["La", 0.3613, 0.1306, 0.8105], ["Al", 0.0428, 0.8589, 0.9426], ["O", 0.1971, 0.3225, 0.6373], ["O", 0.4407, 0.5291, 0.8811], ["O", 0.1768, 0.616, 0.6903], ["O", 0.6664, 0.4411, 0.7424], ["La", 0.997, 0.8709, 0.6776], ["Al", 0.5183, 0.314, 0.9475], ["N", 0.8714, 0.7599, 0.9598], ["O", 0.8179, 0.9741, 0.7985], ["La", 0.5213, 0.9808, 0.8856], ["O", 0.8835, 0.0355, 0.7428], ["Al", 0.2027, 0.1911, 0.9364], ["N", 0.434, 0.2529, 0.8574], ["Al", 0.14, 0.8025, 0.8769], ["O", 0.6613, 0.2982, 0.9609], ["O", 0.227, 0.3463, 0.8452], ["O", 0.8186, 0.1482, 0.6392], ["La", 0.6441, 0.2077, 0.6755], ["O", 0.8605, 0.7955, 0.8332], ["O", 0.6684, 0.9601, 0.8462], ["O", 0.6544, 0.8363, 0.6414], ["O", 0.7443, 0.4209, 0.7983], ["O", 0.9103, 0.4781, 0.9026], ["O", 0.9159, 0.3348, 0.7613], ["Al", 0.6475, 0.6202, 0.6568], ["O", 0.871, 0.7289, 0.7217], ["La", 0.5074, 0.8882, 0.8045], ["O", 0.9648, 0.9949, 0.6379], ["Al", 0.6419, 0.479, 0.7788], ["Al", 0.1738, 0.6797, 0.6553], ["O", 0.2073, 0.3286, 0.9564], ["Al", 0.6886, 0.1595, 0.9465], ["O", 0.8601, 0.0155, 0.687], ["Al", 0.3456, 0.0128, 0.6553], ["O", 0.6284, 0.6163, 0.6943], ["La", 0.2064, 0.5598, 0.8519], ["O", 0.0478, 0.3083, 0.7069], ["Al", 0.0236, 0.8306, 0.7431], ["N", 0.5487, 0.9291, 0.7552], ["Al", 0.9708, 0.922, 0.8593], ["N", 0.4982, 0.9984, 0.6421], ["N", 0.7511, 0.3321, 0.8602], ["O", 0.5526, 0.8169, 0.9121], ["Al", 0.8508, 0.3012, 0.8905], ["O", 0.3325, 0.3241, 0.6891], ["O", 0.4569, 0.3533, 0.7858], ["Al", 0.5038, 0.8346, 0.9485], ["Al", 0.2877, 0.1036, 0.8815], ["Al", 0.8463, 0.5171, 0.6534], ["N", 0.7329, 0.1425, 0.9095], ["Al", 0.6058, 0.3556, 0.8754], ["O", 0.344, 0.1656, 0.6393], ["Al", 0.8726, 0.5293, 0.868], ["O", 0.9717, 0.085, 0.8512], ["O", 0.0976, 0.7196, 0.7513], ["N", 0.6592, 0.6579, 0.7824], ["O", 0.1416, 0.4996, 0.8016], ["N", 0.3464, 0.6723, 0.9577], ["Al", 0.8982, 0.1432, 0.7148], ["Al", 0.7362, 0.2927, 0.8224], ["Al", 0.4954, 0.8402, 0.6551], ["N", 0.1465, 0.9582, 0.7172], ["O", 0.7615, 0.1812, 0.7123], ["Al", 0.7358, 0.5554, 0.7129], ["O", 0.4297, 0.6678, 0.8269], ["La", 0.8196, 0.9673, 0.9299], ["O", 0.8685, 0.2372, 0.8164], ["O", 0.7216, 0.5477, 0.8744], ["N", 0.8196, 0.6655, 0.6432], ["La", 0.1434, 0.6374, 0.9316], ["O", 0.3476, 0.1695, 0.9564], ["N", 0.9928, 0.8928, 0.7779], ["O", 0.4924, 0.8077, 0.692], ["O", 0.582, 0.1396, 0.8095], ["O", 0.5657, 0.3477, 0.9119], ["N", 0.814, 0.4714, 0.6912], ["La", 0.0248, 0.3357, 0.6597], ["La", 0.9895, 0.4979, 0.7264], ["La", 0.0696, 0.7354, 0.8047], ["N", 0.5108, 0.0042, 0.9571], ["La", 0.343, 0.8836, 0.7283], ["O", 0.3363, 0.6904, 0.6406], ["Al", 0.0125, 0.3311, 0.7906], ["O", 0.6501, 0.8354, 0.9633], ["N", 0.3527, 0.0245, 0.9057], ["Al", 0.3481, 0.0021, 0.9438], ["La", 0.3016, 0.1824, 0.7277], ["O", 0.8262, 0.1489, 0.9629], ["N", 0.1809, 0.8487, 0.6463], ["La", 0.3719, 0.5081, 0.7891], ["O", 0.4026, 0.5966, 0.7422], ["Al", 0.9699, 0.0492, 0.7747], ["Al", 0.817, 0.8046, 0.7975], ["La", 0.4118, 0.5315, 0.9316], ["La", 0.6533, 0.8119, 0.7359], ["N", 0.1528, 0.9607, 0.8584], ["Al", 0.8165, 0.9953, 0.6511], ["N", 0.2247, 0.2295, 0.8968], ["O", 0.0358, 0.7669, 0.9097], ["La", 0.7919, 0.5567, 0.9334], ["O", 0.09, 0.225, 0.7825], ["N", 0.1909, 0.8564, 0.9591], ["O", 0.8468, 0.8661, 0.8877], ["N", 0.4877, 0.4945, 0.6408], ["N", 0.5495, 0.4828, 0.9596], ["O", 0.3002, 0.8894, 0.807], ["Al", 0.3484, 0.3228, 0.6522], ["O", 0.7097, 0.3589, 0.6371], ["Al", 0.0945, 0.235, 0.8702], ["La", 0.3613, 0.5526, 0.6966], ["La", 0.6429, 0.7174, 0.8623], ["O", 0.059, 0.0276, 0.9407], ["O", 0.27, 0.7509, 0.8842], ["N", 0.0135, 0.5303, 0.64]]}, "structure_after_r2scan": {"lattice_angstrom": [[9.567, 5.524, 0.0], [-9.567, 5.524, 0.0], [0.0, 0.0, 46.725]], "sites_fractional": [["Ga", 0.0001, 0.5071, 0.6004], ["Ga", 0.1647, 0.8361, 0.6041], ["Ga", 0.9969, 0.9994, 0.5994], ["Ga", 0.1704, 0.3328, 0.598], ["Ga", 0.3311, 0.6678, 0.5999], ["Ga", 0.334, 0.1652, 0.5984], ["Ga", 0.4973, 0.5003, 0.6013], ["Ga", 0.6619, 0.8318, 0.5985], ["Ga", 0.4993, 0.002, 0.602], ["Ga", 0.6691, 0.3381, 0.5988], ["Ga", 0.831, 0.6697, 0.6028], ["Ga", 0.8269, 0.1666, 0.5987], ["N", 0.168, 0.6726, 0.5869], ["N", 0.3311, 0.9978, 0.587], ["N", 0.1656, 0.1637, 0.5859], ["N", 0.3326, 0.5033, 0.5861], ["N", 0.4976, 0.8342, 0.5867], ["N", 0.4993, 0.3343, 0.5863], ["N", 0.6646, 0.6673, 0.5869], ["N", 0.829, 1.0, 0.586], ["N", 0.663, 0.1673, 0.5861], ["N", 0.8346, 0.5064, 0.5858], ["N", 0.9993, 0.8333, 0.5877], ["N", 0.9996, 0.3343, 0.5879], ["Ga", 0.167, 0.6684, 0.5453], ["Ga", 0.3326, 0.9985, 0.5453], ["Ga", 0.1665, 0.1657, 0.5443], ["Ga", 0.3342, 0.5014, 0.5446], ["Ga", 0.4994, 0.8338, 0.5449], ["Ga", 0.5002, 0.3338, 0.5448], ["Ga", 0.667, 0.6663, 0.5452], ["Ga", 0.8328, 0.9998, 0.5444], ["Ga", 0.6653, 0.1663, 0.5447], ["Ga", 0.8338, 0.5016, 0.5448], ["Ga", 0.0002, 0.8322, 0.5458], ["Ga", 0.9999, 0.3341, 0.5451], ["N", 0.0, 0.5, 0.5312], ["N", 0.1667, 0.8333, 0.5312], ["N", 0.0, 0.0, 0.5312], ["N", 0.1667, 0.3333, 0.5312], ["N", 0.3333, 0.6667, 0.5312], ["N", 0.3333, 0.1667, 0.5312], ["N", 0.5, 0.5, 0.5312], ["N", 0.6667, 0.8333, 0.5312], ["N", 0.5, 0.0, 0.5312], ["N", 0.6667, 0.3333, 0.5312], ["N", 0.8333, 0.6667, 0.5312], ["N", 0.8333, 0.1667, 0.5312], ["Ga", 0.0, 0.5, 0.4893], ["Ga", 0.1667, 0.8333, 0.4893], ["Ga", 0.0, 0.0, 0.4893], ["Ga", 0.1667, 0.3333, 0.4893], ["Ga", 0.3333, 0.6667, 0.4893], ["Ga", 0.3333, 0.1667, 0.4893], ["Ga", 0.5, 0.5, 0.4893], ["Ga", 0.6667, 0.8333, 0.4893], ["Ga", 0.5, 0.0, 0.4893], ["Ga", 0.6667, 0.3333, 0.4893], ["Ga", 0.8333, 0.6667, 0.4893], ["Ga", 0.8333, 0.1667, 0.4893], ["N", 0.1667, 0.6667, 0.4756], ["N", 0.3333, 1.0, 0.4756], ["N", 0.1667, 0.1667, 0.4756], ["N", 0.3333, 0.5, 0.4756], ["N", 0.5, 0.8333, 0.4756], ["N", 0.5, 0.3333, 0.4756], ["N", 0.6667, 0.6667, 0.4756], ["N", 0.8333, 1.0, 0.4756], ["N", 0.6667, 0.1667, 0.4756], ["N", 0.8333, 0.5, 0.4756], ["N", 0.0, 0.8333, 0.4756], ["N", 1.0, 0.3333, 0.4756], ["Ga", 0.1667, 0.6667, 0.4337], ["Ga", 0.3333, 1.0, 0.4337], ["Ga", 0.1667, 0.1667, 0.4337], ["Ga", 0.3333, 0.5, 0.4337], ["Ga", 0.5, 0.8333, 0.4337], ["Ga", 0.5, 0.3333, 0.4337], ["Ga", 0.6667, 0.6667, 0.4337], ["Ga", 0.8333, 1.0, 0.4337], ["Ga", 0.6667, 0.1667, 0.4337], ["Ga", 0.8333, 0.5, 0.4337], ["Ga", 0.0, 0.8333, 0.4337], ["Ga", 1.0, 0.3333, 0.4337], ["N", 0.0, 0.5, 0.42], ["N", 0.1667, 0.8333, 0.42], ["N", 0.0, 0.0, 0.42], ["N", 0.1667, 0.3333, 0.42], ["N", 0.3333, 0.6667, 0.42], ["N", 0.3333, 0.1667, 0.42], ["N", 0.5, 0.5, 0.42], ["N", 0.6667, 0.8333, 0.42], ["N", 0.5, 0.0, 0.42], ["N", 0.6667, 0.3333, 0.42], ["N", 0.8333, 0.6667, 0.42], ["N", 0.8333, 0.1667, 0.42], ["Ga", 0.0, 0.5, 0.3781], ["Ga", 0.1667, 0.8333, 0.3781], ["Ga", 0.0, 0.0, 0.3781], ["Ga", 0.1667, 0.3333, 0.3781], ["Ga", 0.3333, 0.6667, 0.3781], ["Ga", 0.3333, 0.1667, 0.3781], ["Ga", 0.5, 0.5, 0.3781], ["Ga", 0.6667, 0.8333, 0.3781], ["Ga", 0.5, 0.0, 0.3781], ["Ga", 0.6667, 0.3333, 0.3781], ["Ga", 0.8333, 0.6667, 0.3781], ["Ga", 0.8333, 0.1667, 0.3781], ["N", 0.1667, 0.6667, 0.3644], ["N", 0.3333, 1.0, 0.3644], ["N", 0.1667, 0.1667, 0.3644], ["N", 0.3333, 0.5, 0.3644], ["N", 0.5, 0.8333, 0.3644], ["N", 0.5, 0.3333, 0.3644], ["N", 0.6667, 0.6667, 0.3644], ["N", 0.8333, 1.0, 0.3644], ["N", 0.6667, 0.1667, 0.3644], ["N", 0.8333, 0.5, 0.3644], ["N", 0.0, 0.8333, 0.3644], ["N", 1.0, 0.3333, 0.3644], ["H", 0.3333, 1.0, 0.3426], ["H", 0.1667, 0.1667, 0.3426], ["H", 0.3333, 0.5, 0.3426], ["H", 0.5, 0.8333, 0.3426], ["H", 0.6667, 0.6667, 0.3426], ["H", 0.6667, 0.1667, 0.3426], ["H", 0.8333, 0.5, 0.3426], ["H", 0.0, 0.8333, 0.3426], ["H", 1.0, 0.3333, 0.3426], ["Ga", 0.9938, 0.5014, 0.9993], ["Ga", 0.1707, 0.8317, 0.9996], ["Ga", 0.0002, 0.9927, 0.0007], ["Ga", 0.1715, 0.3343, 0.9976], ["Ga", 0.3323, 0.6638, 0.9991], ["Ga", 0.3328, 0.1637, 0.0022], ["Ga", 0.5093, 0.4998, 0.999], ["Ga", 0.6652, 0.8303, 0.0018], ["Ga", 0.5024, 0.9988, 0.0], ["Ga", 0.6694, 0.3306, 0.0023], ["Ga", 0.8366, 0.6791, 0.9983], ["Ga", 0.8376, 0.1657, 0.0012], ["N", 0.1655, 0.6631, 0.0137], ["N", 0.3371, 0.0007, 0.0142], ["N", 0.165, 0.1644, 0.0123], ["N", 0.3373, 0.4972, 0.0126], ["N", 0.4982, 0.8322, 0.0146], ["N", 0.4998, 0.328, 0.0143], ["N", 0.6677, 0.6669, 0.0147], ["N", 0.8377, 0.9976, 0.0137], ["N", 0.6697, 0.1645, 0.0148], ["N", 0.829, 0.5039, 0.0137], ["N", 0.0074, 0.8353, 0.0149], ["N", 0.0054, 0.3364, 0.0122], ["Ga", 0.1667, 0.6662, 0.0551], ["Ga", 0.3338, 0.9995, 0.0557], ["Ga", 0.1659, 0.1667, 0.0554], ["Ga", 0.3342, 0.5, 0.0546], ["Ga", 0.499, 0.8329, 0.0557], ["Ga", 0.5003, 0.3334, 0.0559], ["Ga", 0.667, 0.6662, 0.0556], ["Ga", 0.8339, 0.9993, 0.0557], ["Ga", 0.6664, 0.1658, 0.056], ["Ga", 0.8331, 0.5016, 0.0553], ["Ga", 0.0008, 0.8331, 0.0559], ["Ga", 0.0017, 0.3348, 0.0547], ["N", 0.0, 0.5, 0.0693], ["N", 0.1667, 0.8333, 0.0693], ["N", 0.0, 0.0, 0.0693], ["N", 0.1667, 0.3333, 0.0693], ["N", 0.3333, 0.6667, 0.0693], ["N", 0.3333, 0.1667, 0.0693], ["N", 0.5, 0.5, 0.0693], ["N", 0.6667, 0.8333, 0.0693], ["N", 0.5, 0.0, 0.0693], ["N", 0.6667, 0.3333, 0.0693], ["N", 0.8333, 0.6667, 0.0693], ["N", 0.8333, 0.1667, 0.0693], ["Ga", 0.0, 0.5, 0.1112], ["Ga", 0.1667, 0.8333, 0.1112], ["Ga", 0.0, 0.0, 0.1112], ["Ga", 0.1667, 0.3333, 0.1112], ["Ga", 0.3333, 0.6667, 0.1112], ["Ga", 0.3333, 0.1667, 0.1112], ["Ga", 0.5, 0.5, 0.1112], ["Ga", 0.6667, 0.8333, 0.1112], ["Ga", 0.5, 0.0, 0.1112], ["Ga", 0.6667, 0.3333, 0.1112], ["Ga", 0.8333, 0.6667, 0.1112], ["Ga", 0.8333, 0.1667, 0.1112], ["N", 0.1667, 0.6667, 0.1249], ["N", 0.3333, 1.0, 0.1249], ["N", 0.1667, 0.1667, 0.1249], ["N", 0.3333, 0.5, 0.1249], ["N", 0.5, 0.8333, 0.1249], ["N", 0.5, 0.3333, 0.1249], ["N", 0.6667, 0.6667, 0.1249], ["N", 0.8333, 1.0, 0.1249], ["N", 0.6667, 0.1667, 0.1249], ["N", 0.8333, 0.5, 0.1249], ["N", 0.0, 0.8333, 0.1249], ["N", 1.0, 0.3333, 0.1249], ["Ga", 0.1667, 0.6667, 0.1668], ["Ga", 0.3333, 1.0, 0.1668], ["Ga", 0.1667, 0.1667, 0.1668], ["Ga", 0.3333, 0.5, 0.1668], ["Ga", 0.5, 0.8333, 0.1668], ["Ga", 0.5, 0.3333, 0.1668], ["Ga", 0.6667, 0.6667, 0.1668], ["Ga", 0.8333, 1.0, 0.1668], ["Ga", 0.6667, 0.1667, 0.1668], ["Ga", 0.8333, 0.5, 0.1668], ["Ga", 0.0, 0.8333, 0.1668], ["Ga", 1.0, 0.3333, 0.1668], ["N", 0.0, 0.5, 0.1805], ["N", 0.1667, 0.8333, 0.1805], ["N", 0.0, 0.0, 0.1805], ["N", 0.1667, 0.3333, 0.1805], ["N", 0.3333, 0.6667, 0.1805], ["N", 0.3333, 0.1667, 0.1805], ["N", 0.5, 0.5, 0.1805], ["N", 0.6667, 0.8333, 0.1805], ["N", 0.5, 0.0, 0.1805], ["N", 0.6667, 0.3333, 0.1805], ["N", 0.8333, 0.6667, 0.1805], ["N", 0.8333, 0.1667, 0.1805], ["Ga", 0.0, 0.5, 0.2223], ["Ga", 0.1667, 0.8333, 0.2223], ["Ga", 0.0, 0.0, 0.2223], ["Ga", 0.1667, 0.3333, 0.2223], ["Ga", 0.3333, 0.6667, 0.2223], ["Ga", 0.3333, 0.1667, 0.2223], ["Ga", 0.5, 0.5, 0.2223], ["Ga", 0.6667, 0.8333, 0.2223], ["Ga", 0.5, 0.0, 0.2223], ["Ga", 0.6667, 0.3333, 0.2223], ["Ga", 0.8333, 0.6667, 0.2223], ["Ga", 0.8333, 0.1667, 0.2223], ["N", 0.1667, 0.6667, 0.236], ["N", 0.3333, 1.0, 0.236], ["N", 0.1667, 0.1667, 0.236], ["N", 0.3333, 0.5, 0.236], ["N", 0.5, 0.8333, 0.236], ["N", 0.5, 0.3333, 0.236], ["N", 0.6667, 0.6667, 0.236], ["N", 0.8333, 1.0, 0.236], ["N", 0.6667, 0.1667, 0.236], ["N", 0.8333, 0.5, 0.236], ["N", 0.0, 0.8333, 0.236], ["N", 1.0, 0.3333, 0.236], ["H", 0.3333, 1.0, 0.2579], ["H", 0.1667, 0.1667, 0.2579], ["H", 0.3333, 0.5, 0.2579], ["H", 0.5, 0.8333, 0.2579], ["H", 0.6667, 0.6667, 0.2579], ["H", 0.6667, 0.1667, 0.2579], ["H", 0.8333, 0.5, 0.2579], ["H", 0.0, 0.8333, 0.2579], ["H", 1.0, 0.3333, 0.2579], ["N", 0.0141, 0.6327, 0.8514], ["La", 0.6472, 0.1802, 0.7587], ["Al", 0.8106, 0.0554, 0.8304], ["Al", 0.3344, 0.3423, 0.8705], ["O", 0.9595, 0.5119, 0.9614], ["O", 0.3977, 0.0706, 0.691], ["O", 0.4031, 0.0904, 0.7545], ["O", 0.9992, 0.3171, 0.8806], ["La", 0.3428, 0.1206, 0.8107], ["Al", 0.0299, 0.8494, 0.9441], ["O", 0.1912, 0.3201, 0.6373], ["O", 0.4164, 0.514, 0.8826], ["O", 0.172, 0.6212, 0.6914], ["O", 0.6536, 0.4287, 0.7429], ["La", 0.9892, 0.8667, 0.6783], ["Al", 0.5069, 0.3089, 0.9479], ["N", 0.8595, 0.7463, 0.9606], ["O", 0.798, 0.9599, 0.7988], ["La", 0.5042, 0.9734, 0.8851], ["O", 0.8662, 0.0285, 0.7433], ["Al", 0.1875, 0.1813, 0.9383], ["N", 0.4122, 0.2382, 0.8586], ["Al", 0.1165, 0.785, 0.8768], ["O", 0.6503, 0.2936, 0.9614], ["O", 0.2061, 0.3287, 0.8464], ["O", 0.8165, 0.148, 0.6393], ["La", 0.6338, 0.2036, 0.676], ["O", 0.8379, 0.7818, 0.8337], ["O", 0.6494, 0.946, 0.8466], ["O", 0.6513, 0.8433, 0.6406], ["O", 0.7181, 0.4039, 0.7993], ["O", 0.8936, 0.4673, 0.9023], ["O", 0.9018, 0.3297, 0.7621], ["Al", 0.6414, 0.5988, 0.6582], ["O", 0.8637, 0.715, 0.7225], ["La", 0.486, 0.8751, 0.8055], ["O", 0.9608, 0.9914, 0.638], ["Al", 0.6215, 0.4657, 0.7789], ["Al", 0.1698, 0.6781, 0.6557], ["O", 0.1974, 0.3231, 0.9575], ["Al", 0.6775, 0.1551, 0.9467], ["O", 0.8567, 0.0154, 0.6869], ["Al", 0.3381, 0.0095, 0.6555], ["O", 0.6183, 0.6026, 0.6953], ["La", 0.1855, 0.5432, 0.8522], ["O", 0.0315, 0.3045, 0.708], ["Al", 0.0122, 0.8232, 0.7439], ["N", 0.5303, 0.9151, 0.7565], ["Al", 0.9491, 0.9062, 0.8597], ["N", 0.4911, 0.9959, 0.6425], ["N", 0.7294, 0.3171, 0.8609], ["O", 0.5402, 0.8106, 0.9121], ["Al", 0.8328, 0.2901, 0.8906], ["O", 0.3163, 0.3178, 0.689], ["O", 0.4343, 0.3406, 0.7844], ["Al", 0.495, 0.8306, 0.9485], ["Al", 0.2666, 0.0877, 0.8824], ["Al", 0.8431, 0.5114, 0.6537], ["N", 0.7157, 0.1319, 0.9099], ["Al", 0.5847, 0.3426, 0.8758], ["O", 0.3379, 0.1621, 0.6394], ["Al", 0.8503, 0.5147, 0.8676], ["O", 0.9493, 0.0687, 0.8518], ["O", 0.0899, 0.7152, 0.7522], ["N", 0.6384, 0.643, 0.7831], ["O", 0.1239, 0.4847, 0.8028], ["N", 0.3385, 0.6696, 0.9587], ["Al", 0.884, 0.1363, 0.7153], ["Al", 0.7145, 0.2779, 0.8231], ["Al", 0.4927, 0.8391, 0.6553], ["N", 0.132, 0.9541, 0.7183], ["O", 0.7423, 0.1665, 0.7129], ["Al", 0.7259, 0.5449, 0.7138], ["O", 0.4105, 0.6537, 0.8281], ["La", 0.8057, 0.9651, 0.9285], ["O", 0.8471, 0.2233, 0.8167], ["O", 0.7005, 0.5344, 0.8744], ["N", 0.8143, 0.6585, 0.6437], ["La", 0.1358, 0.6341, 0.9319], ["O", 0.338, 0.164, 0.9579], ["N", 0.9718, 0.8786, 0.7783], ["O", 0.4898, 0.804, 0.6919], ["O", 0.5602, 0.1251, 0.8109], ["O", 0.5501, 0.3401, 0.9125], ["N", 0.8045, 0.4632, 0.6914], ["La", 0.0189, 0.3306, 0.6608], ["La", 0.9798, 0.494, 0.727], ["La", 0.0504, 0.7251, 0.8055], ["N", 0.5017, 0.9996, 0.958], ["La", 0.329, 0.8744, 0.7289], ["O", 0.3323, 0.6884, 0.6411], ["Al", 0.9934, 0.3178, 0.7913], ["O", 0.6438, 0.8355, 0.9632], ["N", 0.3423, 0.0201, 0.9069], ["Al", 0.3388, 0.9964, 0.9446], ["La", 0.2945, 0.1789, 0.7285], ["O", 0.8175, 0.1483, 0.9628], ["N", 0.1746, 0.8453, 0.6466], ["La", 0.3541, 0.4981, 0.7886], ["O", 0.3833, 0.5858, 0.7417], ["Al", 0.9511, 0.0362, 0.7751], ["Al", 0.7964, 0.7905, 0.7978], ["La", 0.3965, 0.5238, 0.9327], ["La", 0.637, 0.8049, 0.7365], ["N", 0.131, 0.9452, 0.8598], ["Al", 0.8139, 0.9947, 0.651], ["N", 0.1985, 0.209, 0.8983], ["O", 0.0223, 0.7602, 0.9109], ["La", 0.7797, 0.5511, 0.9326], ["O", 0.0692, 0.2108, 0.7839], ["N", 0.1817, 0.8511, 0.9598], ["O", 0.8276, 0.8512, 0.8887], ["N", 0.4818, 0.4862, 0.6411], ["N", 0.537, 0.4775, 0.9601], ["O", 0.2805, 0.8801, 0.8086], ["Al", 0.3391, 0.3164, 0.6525], ["O", 0.7071, 0.355, 0.6371], ["Al", 0.0725, 0.2179, 0.8707], ["La", 0.3522, 0.5493, 0.6959], ["La", 0.6189, 0.7033, 0.8623], ["O", 0.0445, 0.0213, 0.9489], ["O", 0.2497, 0.7382, 0.8842], ["N", 0.0109, 0.5266, 0.6407]]}, "definitions": "The barrier for holes is the channel's valence edge less the insulator's, and that for electrons is the insulator's conduction edge less the channel's. By our own rule, the glass's valence edge passes over one filled level for every 20 anions, which in oxides usually puts it 0.2 to 0.7 eV under the highest, and with nitrogen can put it further. Its conduction edge passes over up to as many empty levels that are spread over fewer than ten atoms.", "run_times": ["r²SCAN and HSE06 on the channel's crystal (4 atoms): 11 s on 16 vCPUs (Intel Xeon).", "melt, quench and vibrations of the glass with PET-MAD, 6 runs (115 atoms): 1,053 to 2,786 s each on 4 vCPUs (AMD EPYC, Intel Xeon).", "r²SCAN relaxation of the glass in the DFT code, 6 runs (115 atoms): 162 to 498 s each on 16 vCPUs (AMD EPYC, Intel Xeon).", "levels of the glass in the DFT code, once with HSE06 and twice with dielectric-dependent PBE0, 6 runs (115 atoms): 382 to 1,096 s each on 16 vCPUs (AMD EPYC, Intel Xeon).", "melt and quench of the insulator on the channel with PET-MAD, 10 runs (291 atoms): 947 to 2,076 s each on 16 vCPUs (AMD EPYC).", "r²SCAN relaxation of the stack in the DFT code, 10 runs (381 atoms): 476 to 1,132 s each on 16 vCPUs (Intel Xeon)."]}